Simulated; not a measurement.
{"formula": "Sr3CuZn2", "space_group": "Pnma", "property": "electric field gradients and quadrupole couplings", "method": {"name": "r²SCAN", "program": "dft", "known_error": "In our tests on 74 crystals, 83 quadrupole couplings of various elements lay typically 10% from the measured ones, and within 25% four times in five, though small ones can be far off."}, "notes": ["The gradients are for atoms at rest. Vzz is the tensor's principal value of largest size. A coupling is the size of eQVzz/h, for the isotope's tabulated quadrupole moment Q (Stone, IAEA, INDC(NDS)-0833, 2021). A site's number counts its element's sites in the structure's order."], "caution": "Some of these results are doubtful; see the notes after them.", "values": {"sites": {"Sr1": {"Vzz_1e21_V_per_m2": -3.11, "asymmetry": 0.74, "isotope": "87Sr", "quadrupole_coupling_size_MHz": 22.9, "highest_NQR_line_MHz": 3.65}, "Sr2": {"Vzz_1e21_V_per_m2": -2.01, "asymmetry": 0.1, "isotope": "87Sr", "quadrupole_coupling_size_MHz": 14.8, "highest_NQR_line_MHz": 2.47}, "Sr3": {"Vzz_1e21_V_per_m2": 4.44, "asymmetry": 0.47, "isotope": "87Sr", "quadrupole_coupling_size_MHz": 32.8, "highest_NQR_line_MHz": 5.36}, "Cu": {"Vzz_1e21_V_per_m2": 3.42, "asymmetry": 0.06, "Vzz_axis": "at 84° to its shortest bond (to Zn)", "isotope": "63Cu", "quadrupole_coupling_size_MHz": 18.2, "highest_NQR_line_MHz": 9.11}, "Zn1": {"Vzz_1e21_V_per_m2": -3.01, "asymmetry": 0.7, "isotope": "67Zn", "quadrupole_coupling_size_MHz": 8.88, "highest_NQR_line_MHz": 2.47}, "Zn2": {"Vzz_1e21_V_per_m2": 3.94, "asymmetry": 0.93, "isotope": "67Zn", "quadrupole_coupling_size_MHz": 11.6, "highest_NQR_line_MHz": 3.11}}}, "structure": {"cell": {"a": 12.637, "b": 4.422, "c": 13.244}, "sites": [["Sr", "4c", 0.0604, 0.25, 0.125], ["Sr", "4c", 0.2087, 0.25, 0.8005], ["Sr", "4c", 0.3847, 0.25, 0.0566], ["Cu", "4c", 0.1242, 0.25, 0.3684], ["Zn", "4c", 0.2916, 0.25, 0.4845], ["Zn", "4c", 0.4616, 0.25, 0.8178]], "relaxed_in": "r²SCAN", "starting_structure": "a calculated one from the Alexandria database"}, "ground_state": {"method": "r²SCAN", "program": "dft", "energy_above_hull_meV_per_atom": 20, "magnetic_order": "none"}, "notes_on_the_results": {"notes": ["Among the atoms of Cu, Vzz lies along 2 different directions.", "By Löwdin's projections, Cu's d orbitals hold 9.79 electrons, and dxy + dx²−y² − (dxz + dyz)/2 − dz² is 0.00, with z along the axis of Vzz. These counts move charge from anions to cations, so they compare only between sites with like neighbours, and to about 0.03 electron. A positive imbalance makes Vzz more positive, but uneven p orbitals, which aren't counted, often outweigh it.", "At Sr1, Sr2, Sr3, Zn1 and Zn2, a coarser mesh of k-points may change the gradient by up to a quarter, or by 0.04 × 10²¹ V/m² where it is small.", "Where the asymmetry is near 1, Vzz's sign and axis say little."]}, "run_times": {"this_property": ["r²SCAN single point with electric field gradients, 2 runs (24 atoms): 31 s (126 k-points) and 86 s (264 k-points) on 16 vCPUs.", "r²SCAN single point (24 atoms, 126 k-points): 39 s on 16 vCPUs (AMD EPYC).", "Together these used 42 vCPU-minutes."]}}